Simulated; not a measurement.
{"formula": "C17H19ClN2O", "space_group": "P-1", "property": "relaxed structure and formation energy", "method": {"name": "r²SCAN+rVV10", "program": "dft", "known_error": "On molecular and organic crystals with hydrogen in our tests, none with a Hubbard U, it put 14 formation energies 0.1 eV per atom below their measured enthalpies, and made volumes 5% too small, on average. Its competing phases and elements may have used any of our builds. Put on one zero, their energies agreed within 0.13 meV per atom in nine of ten, but about one magnetic run in fifty ended in another state."}, "notes": ["The hull is built from a list of measured and predicted phases of these elements, in the same method. Most of those were relaxed by a learned potential and then loosely by DFT, which in a few left the potential's cell as it was.", "The formation energy leaves out zero-point energy, which matters with so much hydrogen.", "The cohesive energy is relative to free atoms, and not to free molecules.", "An organic compound can lie far above the hull and still keep, since its bonds change only over high barriers.", "The groups are judged by their atoms' distances, and leave out bonds to metals.", "A label such as C1 counts that element's sites, in the structure's order.", "The formation energy is relative to graphite, H₂ molecules, O₂ molecules, N₂ molecules and Cl₂ molecules.", "Our list of phases has no other structure of this formula, so none was compared."], "caution": "Some of these results are doubtful; see the notes after them.", "values": {"formation_energy_eV_per_atom": -0.09, "energy_above_hull_meV_per_atom": 214, "cohesive_energy_eV_per_atom": 4.82, "band_gap_eV": 1.85, "gap_is_direct": true, "least_direct_gap_eV": 1.85, "density_g_per_cm3": 1.38, "volume_Å3_per_atom": 9.11, "magnetic_order": "none", "covalent_groups_of_non_metals_per_formula_unit": {"C17H19ClN2O": 1}, "dimensions_of_bonding": 0, "is_polar": false, "nearest_neighbours_Å": {"H–O": 1.02, "C–H": 1.08, "N–N": 1.27, "C–O": 1.33, "C–C": 1.38, "C–N": 1.38, "C–Cl": 1.74}, "neighbours": {"C1, C9, C10 and C12": "3 H at 1.09 Å and 1 C at 1.50 to 1.54 Å", "C2 and C11": "1 N at 1.38 to 1.39 Å and 2 C at 1.40 to 1.42 Å", "C3": "1 O at 1.33 Å and 2 C at 1.41 and 1.42 Å", "C4, C8, C13, C15, C16 and C17": "1 H at 1.08 Å and 2 C at 1.38 to 1.41 Å (C–C–C 119 to 124°)", "C5 and C6": "3 C at 1.38 to 1.53 Å", "C7": "4 C (2 at 1.53 and 2 at 1.54 Å)", "C14": "2 C at 1.39 and 1.40 Å (121° apart) and 1 Cl at 1.74 Å", "H1, H2, H4, H5, H6, H7, H8, H9, H10, H11, H12, H13, H14, H15, H16, H17, H18 and H19": "1 C at 1.08 to 1.09 Å", "H3": "1 O at 1.02 Å, facing 1 N at 1.56 Å (O–H···N 148°)", "O": "1 H at 1.02 Å and 1 C at 1.33 Å", "N1 and N2": "1 N at 1.27 Å and 1 C at 1.38 to 1.39 Å (N–N–C 116°)", "Cl": "1 C at 1.74 Å"}, "lowest_mixture_of_other_formulas": [{"formula": "C", "share_of_atoms": 0.362}, {"formula": "CH4", "space_group": "I-43m", "share_of_atoms": 0.312, "formation_energy_eV_per_atom": -0.258, "structure_is_from": "the Materials Project"}, {"formula": "NH3·H2O", "space_group": "Pbca", "share_of_atoms": 0.175, "formation_energy_eV_per_atom": -0.675}, {"formula": "NH4Cl", "space_group": "P-43m", "share_of_atoms": 0.15, "formation_energy_eV_per_atom": -0.706, "structure_is_from": "the Materials Project"}], "energy_above_that_mixture_meV_per_atom": 214}, "structure": {"cell": {"a": 6.848, "b": 9.167, "c": 12.255, "alpha": 95.59, "beta": 106.62, "gamma": 94.97}, "sites": [["C", "2i", 0.0221, 0.3034, 0.4913], ["C", "2i", 0.0173, 0.2521, 0.8405], ["C", "2i", 0.0356, 0.7025, 0.271], ["C", "2i", 0.0369, 0.8945, 0.1453], ["C", "2i", 0.1317, 0.8081, 0.3679], ["C", "2i", 0.14, 0.9972, 0.238], ["C", "2i", 0.1764, 0.7659, 0.4896], ["C", "2i", 0.1815, 0.951, 0.3475], ["C", "2i", 0.211, 0.1519, 0.2243], ["C", "2i", 0.2591, 0.9009, 0.5804], ["C", "2i", 0.2997, 0.5652, 0.0267], ["C", "2i", 0.3381, 0.657, 0.5089], ["C", "2i", 0.3595, 0.5184, 0.1355], ["C", "2i", 0.3649, 0.711, 0.0159], ["C", "2i", 0.4782, 0.6146, 0.2297], ["C", "2i", 0.4607, 0.2405, 0.7827], ["C", "2i", 0.483, 0.808, 0.1101], ["H", "2i", -0.0059, 0.9228, 0.0585], ["H", "2i", 0.0112, 0.6658, 0.5955], ["H", "2i", 0.088, 0.4886, 0.7973], ["H", "2i", 0.0908, 0.4017, 0.5518], ["H", "2i", 0.1341, 0.2238, 0.5006], ["H", "2i", 0.144, 0.1763, 0.137], ["H", "2i", 0.1506, 0.9829, 0.5715], ["H", "2i", 0.1711, 0.2335, 0.2831], ["H", "2i", 0.2561, 0.0337, 0.4204], ["H", "2i", 0.2871, 0.5568, 0.4478], ["H", "2i", 0.2814, 0.8661, 0.6655], ["H", "2i", 0.3099, 0.4056, 0.1434], ["H", "2i", 0.378, 0.1683, 0.2429], ["H", "2i", 0.3683, 0.6266, 0.5958], ["H", "2i", 0.4066, 0.954, 0.578], ["H", "2i", 0.3676, 0.1651, 0.7091], ["H", "2i", 0.4826, 0.7082, 0.5004], ["H", "2i", 0.4689, 0.0801, 0.9009], ["H", "2i", 0.4768, 0.4227, 0.6865], ["O", "2i", 0.0093, 0.4382, 0.7167], ["N", "2i", 0.1281, 0.342, 0.9398], ["N", "2i", 0.1798, 0.4749, 0.9278], ["Cl", "2i", 0.2969, 0.773, 0.8822]], "relaxed_in": "r²SCAN+rVV10", "before_relaxation": {"source": "a measured one from the Crystallography Open Database", "space_group": "P-1", "cell": {"a": 7.161, "b": 9.445, "c": 12.373, "alpha": 95.53, "beta": 105.93, "gamma": 96.73}, "sites": [["C", "2i", 0.0157, 0.2936, 0.4867], ["C", "2i", 0.02, 0.2565, 0.8372], ["C", "2i", 0.028, 0.7036, 0.273], ["C", "2i", 0.0364, 0.8846, 0.1461], ["C", "2i", 0.1262, 0.8086, 0.3672], ["C", "2i", 0.1374, 0.9875, 0.2357], ["C", "2i", 0.1732, 0.7707, 0.4889], ["C", "2i", 0.1772, 0.9462, 0.3438], ["C", "2i", 0.2052, 0.1387, 0.2189], ["C", "2i", 0.2625, 0.904, 0.5771], ["C", "2i", 0.2985, 0.5649, 0.0245], ["C", "2i", 0.3204, 0.663, 0.5046], ["C", "2i", 0.3513, 0.5178, 0.1304], ["C", "2i", 0.3658, 0.7063, 0.016], ["C", "2i", 0.4669, 0.6094, 0.224], ["C", "2i", 0.4697, 0.2506, 0.7859], ["C", "2i", 0.4808, 0.7981, 0.111], ["H", "2i", 0.003, 0.904, 0.073], ["H", "2i", 0.015, 0.684, 0.591], ["H", "2i", 0.082, 0.481, 0.779], ["H", "2i", 0.086, 0.38, 0.54], ["H", "2i", 0.114, 0.221, 0.497], ["H", "2i", 0.135, 0.172, 0.154], ["H", "2i", 0.172, 0.983, 0.573], ["H", "2i", 0.21, 0.211, 0.279], ["H", "2i", 0.235, 0.018, 0.405], ["H", "2i", 0.273, 0.573, 0.451], ["H", "2i", 0.292, 0.874, 0.651], ["H", "2i", 0.311, 0.424, 0.136], ["H", "2i", 0.318, 0.149, 0.203], ["H", "2i", 0.349, 0.639, 0.582], ["H", "2i", 0.386, 0.949, 0.571], ["H", "2i", 0.393, 0.192, 0.717], ["H", "2i", 0.439, 0.708, 0.494], ["H", "2i", 0.482, 0.113, 0.902], ["H", "2i", 0.5, 0.428, 0.703], ["O", "2i", 0.0193, 0.4332, 0.7107], ["N", "2i", 0.128, 0.3478, 0.9367], ["N", "2i", 0.1825, 0.476, 0.9241], ["Cl", "2i", 0.3053, 0.7689, 0.8853]]}}, "measured": ["Measured at an unlisted temperature: a = 7.161 Å, b = 9.445 Å, c = 12.373 Å, α = 95.53°, β = 105.93° and γ = 96.73° (Acta Crystallographica C, 1998; COD 2007526). The relaxed volume is 8.0% smaller. In the measured cell, the relaxed fractional coordinates put every atom but H within 0.15 Å of its measured place, and every H within 0.56 Å. A measured place of H is often rough, above all where it was found with X-rays, which hardly see H and put it too near the atom that it is bonded to."], "notes_on_the_results": {"notes": ["DFT reaches this structure both by itself and after a learned potential has taken the relaxation's first steps. No distortion of lower symmetry was looked for, except any that an order of spins or orbitals brings, so the crystal may be unstable against one.", "Its volume ends 8% smaller than in the measured structure from which it began. The calculation leaves out thermal and zero-point expansion.", "The strongest bonds, judged by their lengths, form separate C₁₇H₁₉ON₂Cl groups, and the shortest contact between those is H–H at 2.12 Å. Between atoms other than H it is C–N at 3.25 Å.", "No moments survive from a start with parallel spins.", "The band gap is direct, at the zone-boundary point k = (0.5, −0.5, 0). The valence bands are as high at the zone-boundary point k = (−0.5, 0.5, 0.5), to within 0.01 eV. Here k is in the reciprocal axes of the conventional cell.", "In our tests on crystals of molecules, so narrow a gap in r²SCAN+rVV10 was typically 25 to 40% narrower than HSE06's, which may itself be too narrow."]}, "run_times": {"relaxation_and_ground_state": ["The learned potential PET-MAD, first guess at the structure, which DFT may not use (80 atoms): 77 s on 4 vCPUs (AMD EPYC).", "r²SCAN+rVV10 single point, 2 runs (80 atoms, spin-polarised): 14 s (12 k-points) and 22 s (18 k-points) on 16 vCPUs (AMD EPYC).", "r²SCAN+rVV10 relaxation, 5 runs (80 atoms): from 14 s (18 k-points, 2 steps) to 45 s (12 k-points, 15 steps) on 16 vCPUs (AMD EPYC), summing to 2.1 min.", "r²SCAN+rVV10 single point with band energies, 2 runs (80 atoms, 18 k-points): 27 s (bands at 68 k-points) and 31 s (bands at 38 k-points) on 16 vCPUs.", "Together these used 64 vCPU-minutes."]}}